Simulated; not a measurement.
{"step": "Si2Cl6* → SiCl2SiCl3* + Cl*", "covered_by": "Cl*, 9 in the cell, or 7.8 a nm²", "face": "NiSi₂(111)", "about": "Part of a network of reactions for the thermal atomic layer deposition of NiSi2 on itself. The slab was cut from the crystal at rev-vdW-DF2's lattice (a = 5.437 Å), and is 10.9 Å thick, with its lowest 50% of atoms held and Si outermost. In rev-vdW-DF2 it had the lowest surface energy of 18 endings of 9 low-index faces that aren't polar, each in its smallest cell, at chemical potentials midway between those of the film's equilibria with its two neighbouring solids. In rev-vdW-DF2's tests of this slab with Cl, CO and an adatom, a finer k-mesh than the energies' moved an energy of adsorption by up to 0.02 eV (2.5%), a wider cell (where the site was the same) by 0.009 eV (1.1%), and more held layers by 0.01 eV (1.2%), where the percentages are of those energies' mean size.", "method": "Plane-wave PAW DFT in our DFT code. rev-vdW-DF2 made the structures and vibrations, from starts that learned potentials proposed, and r²SCAN+rVV10, optB88-vdW and RPBE are single points on those structures. optB88-vdW is close kin to rev-vdW-DF2, so their agreement shows little. RPBE has no dispersion, so it binds large fragments too weakly, to the slab and to each other. A star marks what is adsorbed. Energies are electronic, with no zero-point energy unless they say so. PET-MAD ran with D3 dispersion. The slab is Ni36Si72, with its lowest 54 atoms held, in a cell of 1.15 nm² by 32.5 Å, with a dipole correction. Its k-mesh is 2×2 shifted for structures and 3×3 shifted for energies, which are extrapolated from a Gaussian smearing of 0.2 eV. Each energy had a search for lower electronic states. rev-vdW-DF2's also tested for a magnet, and the other methods have spin only where it found one. In a bond or a structure the slab's atoms are marked (s) and the layer's (l), and z is from the slab's highest atom under the layer alone. Atoms count as bonded within 1.22 times the sum of their covalent radii plus 0.1 Å, and hollows of different stacking aren't told apart. Wavenumbers are with the slab held still, so by the reduced mass the stretch of a bond to one of its atoms is too low, by up to about half where that atom is much the lighter. The layer is held still too, so the stretch of a heavy atom's bond to one of its light atoms can be several times too low. The layer's copies are spectators, and whatever the equation names is added to them. Every structure has that same count, which stay whole on the slab but are arranged anew, and its energy is taken against the layer alone, as its own search arranged it, which needn't be the lowest way. What is added can squeeze the spectators into the rest of a small cell, which can cost more than on a wide face at this coverage. Only a metal atom that is added, bare or in a complex, may bond to spectators, and not if one of its ligands is their like. Any other bond to one counts as another species, and so as another step. Whether such a layer would form, or last at a process's temperature, isn't tested here. Each reactant and product is at its lowest found, in a cell of its own with the whole layer. But Si2Cl6* was sought by landing the free molecule, so a lower form may lie behind a barrier. A path may pass through such a form, and the values still count from the given one.", "the_layer_alone_in_rev-vdW-DF2": {"copies_by_their_bonds": {"Cl to 1 Si": 9}}, "search": "The learned potential PET-MAD began 18 scans and 40 guesses with the bonds half made, tried tops in 112 further arrangements of the spectators, and refined the lowest. DFT tried 2 of its lowest paths, and a lower one may exist. Moves between sites, of the spectators too, are taken to be faster than the step.", "known_errors": ["Against 15 barriers of small molecules on Ru, Rh, Ir and NiAl, derived from measurements (three are those of functionals that match molecular beams, one of them RPBE), the mean absolute error was 0.41 eV (46% of the mean size) in rev-vdW-DF2, 0.50 (55%) in r²SCAN+rVV10, 0.35 (39%) in optB88-vdW and 0.16 (18%) in RPBE. On average rev-vdW-DF2 put the 7 from the gas 0.56 eV (77%) too low, the 5 splittings on the surface 0.29 eV (31%) too low and the 3 recombinations 0.28 eV (22%) too high. In rev-vdW-DF2, 29 differences between them of over 0.2 eV (0.87 on average) were 58% off, and 86% had the right sign. So rev-vdW-DF2 missed our pass mark (0.2 eV and 25%, with differences under 50% off and 85% right in sign). RPBE met it. Trends between faces are barely tested. No measured case had a halogen, a precursor or a large ligand, or was on Mo or a silicide.", "That check is of clean faces. Among spectators only two values were checked, water's binding among O on Ru and CO's barrier to burning among O on Rh (with 0.44 of a layer, against the measured 0.5), and the mean absolute error was 0.18 eV (20% of the mean size) in rev-vdW-DF2, 0.33 (37%) in r²SCAN+rVV10, 0.18 (21%) in optB88-vdW and 0.27 (30%) in RPBE. These are too few for a pass.", "A lower arrangement may exist. A fragment that is no step's reactant has seldom had such a start.", "Of 161 random states and tops on covered faces, a search twice as long from another seed found one lower by over 0.1 eV for 29 (18%), by 1.12 eV at most, and only a higher one for 25. It found one for 1 of the 2 that had none.", "In 14 random cases with no spin in the narrower cells, VASP's r²SCAN+rVV10 gave the saddles' heights over their two ends within 0.008 eV of this program's on average (1.0% of their mean size), and 0.04 eV at worst."], "outcome": "The top is a saddle that was converged on DFT's forces, with a negative curvature along its mode. DFT relaxations from its two sides gave the structures before and after it. Those could stop at 0.05 eV/Å, so either may be a shelf and no true minimum. The saddle's mode hardly changes the reacting Si–Cl distance, so it's mainly another motion, such as a turn, a slide or an approach to the slab.", "top_above_the_reactants_eV": {"covered": {"rev-vdW-DF2": 3.06, "r²SCAN+rVV10": 3.36, "optB88-vdW": 3.04, "RPBE": 4.44, "range": "1.40 eV, 40% of their mean size (0.32 eV without RPBE)"}, "clean": {"r²SCAN+rVV10": 0.8, "optB88-vdW": 0.64, "RPBE": 1.09}}, "top_above_the_free_molecule_eV": {"covered": {"rev-vdW-DF2": 2.72, "r²SCAN+rVV10": 2.97, "optB88-vdW": 2.5, "RPBE": 4.72, "range": "2.22 eV, 69% of their mean size (0.47 eV without RPBE)", "signs": "agree"}, "clean": {"r²SCAN+rVV10": 0.29, "optB88-vdW": -0.01, "RPBE": 1.47}}, "rise_of_the_top_from_the_clean_face_eV": {"r²SCAN+rVV10": 2.68, "optB88-vdW": 2.52, "RPBE": 3.25, "signs": "agree"}, "rates": {"about": "By transition-state theory, at kT/h over the highest in free energy of the top and the two sides, with no tunnelling, diffusion or count of equivalent paths. Where two fragments meet, a constant is per site, and is to be multiplied by both coverages. The adsorbate's atoms vibrate harmonically on a rigid slab, with imaginary modes and those under 50 cm⁻¹ raised to that, which understates the entropy of what is loosely bound. They leave out the layer's own vibrations and the entropy of its arrangements. The products apart have no energy here, so no rise to them is counted.", "°C": [200, 300, 400], "forward": {"rev-vdW-DF2_zero_point_change_to_the_top_eV": -0.03, "rev-vdW-DF2_prefactor_over_the_top_at_300_°C_per_s": "2.1e+12", "log10_rate_constant_per_s": {"rev-vdW-DF2": [-20.0, -14.4, -10.4], "r²SCAN+rVV10": [-23.2, -17.0, -12.6], "optB88-vdW": [-19.8, -14.1, -10.2], "RPBE": [-34.7, -26.5, -20.7], "range": [14.9, 12.4, 10.5], "range_without_RPBE": [3.4, 2.9, 2.4]}}, "from_the_gas": {"about": "Of an ideal gas that is trapped at every collision, and then either leaves or takes this step, on 15 sites a nm². It assumes a free way to where the path begins, which may be a ready hole in the layer, so the real chance may be orders of magnitude lower.", "collisions_per_site_and_s_at_10_Pa": [4900.0, 4500.0, 4100.0], "log10_chance_per_collision_if_the_way_in_is_free": {"rev-vdW-DF2": [-34.1, -28.9, -25.2], "r²SCAN+rVV10": [-36.8, -31.1, -27.1], "optB88-vdW": [-31.8, -27.0, -23.6], "RPBE": [-55.4, -46.5, -40.2], "range": [23.6, 19.5, 16.6], "range_without_RPBE": [5.0, 4.1, 3.5]}}}, "in_rev-vdW-DF2": {"apart": {"Si2Cl6*": "it lies clear of the slab"}, "along_the_path": {"before": {"eV_against_the_top_on_the_structures_mesh": -1.92, "parting_Si5–Cl6_Å": 2.06, "bonded": "no bond to the slab"}, "top": {"eV_against_the_top_on_the_structures_mesh": 0.0, "parting_Si5–Cl6_Å": 3.36, "bonded": "Cl to 1 Ni and 1 Si"}, "after": {"eV_against_the_top_on_the_structures_mesh": -0.68, "parting_Si5–Cl6_Å": 3.09, "bonded": "Si to 1 Si; Cl to 1 Ni and 1 Si"}}, "at_the_top": {"bonds_to_the_slab_Å": {"Cl6–Si(s)": [2.16], "Cl6–Ni(s)": [2.38]}, "own_bonds_Å": {"Cl1–Si2": 2.05, "Si2–Cl3": 2.05, "Si2–Cl4": 2.05, "Si2–Si5": 2.4, "Si5–Cl7": 2.08, "Si5–Cl8": 2.08}, "bader_charge_e": -0.65, "bader_charges_e": {"Cl1": -0.71, "Si2": 2.1, "Cl3": -0.7, "Cl4": -0.71, "Si5": 1.43, "Cl6": -0.66, "Cl7": -0.69, "Cl8": -0.69}, "work_function_eV": {"the_layer_alone": 5.79, "with_it": 5.8}, "moment_of_the_cell_μB": 0.63, "wavenumbers_cm-1": "30i 18 27 31 37 51 58 79 96 116 122 127 151 170 183 193 195 292 320 445 516 522 563 564", "to_the_nearest_spectators_Å": ["Cl6–Cl(l) 3.18", "Cl6–Cl(l) 3.20", "Cl7–Cl(l) 3.27"], "structure_Å": "Cl1 0.00 0.00 4.80; Si2 1.12 1.67 5.20; Cl3 0.96 2.10 7.20; Cl4 3.08 1.29 4.76; Si5 0.22 3.55 4.00; Cl6 0.04 1.36 1.46; Cl7 1.01 5.19 5.00; Cl8 -1.78 3.44 4.54; Ni(s) -0.02 0.37 -0.70; Si(s) -0.02 3.23 0.39; Cl(l) -2.16 -0.86 2.05; Cl(l) 2.03 -1.08 2.01; Cl(l) 1.57 6.35 2.00"}}, "notes": ["In RPBE the reactant lies above the free molecule at this structure, so barriers and rates from that state mean little there."], "notes_on_the_results": {"doubts": ["The top, with the layer, moves an atom of the slab by about 1.02 Å, so it doesn't simply lie on the face as that was cut."]}, "run_times": ["a search for a fragment's layers with the learned potential PET-MAD (126 atoms): 3,204 s on 16 vCPUs (AMD EPYC).", "anneals by molecular dynamics, and relaxations with a learned potential, and not DFT (117 atoms): 28 s on one shared H100.", "relaxations with a learned potential, and not DFT (117 atoms): 1 s on one shared H100.", "rev-vdW-DF2 relaxation of a slab in our DFT code, 2 runs (117 atoms): 87 to 95 s each on 16 vCPUs (AMD EPYC).", "rev-vdW-DF2 single point on a slab in our DFT code, with a search for lower electronic states, 4 runs (117 to 125 atoms): 49 to 1,332 s each on 16 vCPUs (AMD EPYC, Intel Xeon).", "a search for a fragment's poses with the learned potential PET-MAD (116 atoms): 543 s on 16 vCPUs (Intel Xeon).", "a search for a step's saddles with the learned potential PET-MAD, 2 runs (116 to 125 atoms): 2,028 to 3,703 s each on 16 vCPUs (AMD EPYC).", "a search for a fragment's poses among spectators with the learned potential PET-MAD (125 atoms): 522 s on 16 vCPUs (AMD EPYC).", "rev-vdW-DF2 search for a saddle and its ends in our DFT code, with the learned potential PET-MAD choosing the steps, 2 runs (125 atoms): 1,169 to 1,948 s each on 16 vCPUs (AMD EPYC, Intel Xeon).", "r²SCAN+rVV10 single point on a slab in our DFT code, with a search for lower electronic states (117 atoms): 202 s on 16 vCPUs (AMD EPYC).", "optB88-vdW single point on a slab in our DFT code, with a search for lower electronic states (117 atoms): 56 s on 16 vCPUs (Intel Xeon).", "RPBE single point on a slab in our DFT code, with a search for lower electronic states (117 atoms): 91 s on 16 vCPUs (Intel Xeon).", "r²SCAN+rVV10 single point on a slab in our DFT code, with a search for lower electronic states, 2 runs (125 atoms): 232 to 324 s each on 32 vCPUs (AMD EPYC).", "optB88-vdW single point on a slab in our DFT code, with a search for lower electronic states, 2 runs (125 atoms): 189 to 379 s each on 32 vCPUs (AMD EPYC, Intel Xeon).", "RPBE single point on a slab in our DFT code, with a search for lower electronic states, 2 runs (125 atoms): 170 to 198 s each on 32 vCPUs (AMD EPYC).", "rev-vdW-DF2 force constants of an adsorbate by finite differences in our DFT code, 4 runs (125 atoms): 495 to 1,357 s each on 16 vCPUs (AMD EPYC, Intel Xeon).", "rev-vdW-DF2 single point on a slab in our DFT code, with a search for lower electronic states (125 atoms): 390 s on 32 vCPUs (Intel Xeon)."]}